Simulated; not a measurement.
{"formula": "Ca4MgAl2Si3O14", "space_group": "P1", "property": "surface energy and band edges", "of": {"face": "(0 1 -1)", "terminations": ["O, with Ca2AlSiO4 at 1.15 Å beneath it as cut", "SiO2, with Ca at 0.25 Å beneath it as cut"]}, "method": {"name": "r²SCAN on a slab", "program": "dft"}, "notes": ["The cut breaks 14.5 Ca–O (2.37 to 2.79 Å), 1.8 Al–O (1.77 Å), 1.8 Mg–O (1.91 Å) and 1.8 Si–O (1.67 Å) bonds per nm², besides 1.8 Ca–O (3.06 Å) contacts, for the two new faces together.", "The slab's two sides differ, so its energy and stress are their means, and any pair of numbers is in the order of the terminations.", "The slab is bare and stoichiometric. A learned potential (PET-OMat) chose its cut.", "The remaining notes are on the crystal's structure and ground state.", "The gap in r²SCAN is typically 20 to 30% too narrow, by our tests."], "caution": "Some of these results are doubtful; see the notes after them.", "structure": {"cell": {"a": 5.023, "b": 7.742, "c": 7.777, "alpha": 90.12, "beta": 89.68, "gamma": 89.62}, "sites": [["Ca", "1a", 0, 0, 0], ["Ca", "1a", 0.0238, 0.3421, 0.332], ["Ca", "1a", 0.0233, 0.849, 0.5247], ["Ca", "1a", 0.0347, 0.5292, 0.8442], ["Mg", "1a", 0.5222, 0.1776, 0.6641], ["Al", "1a", 0.5291, 0.6765, 0.1741], ["Al", "1a", 0.5688, 0.8137, 0.8133], ["Si", "1a", 0.4626, 0.0313, 0.3042], ["Si", "1a", 0.4741, 0.3224, 0.0303], ["Si", "1a", 0.585, 0.5349, 0.5222], ["O", "1a", 0.2275, 0.8096, 0.8139], ["O", "1a", 0.266, 0.5389, 0.5169], ["O", "1a", 0.3056, 0.0904, 0.477], ["O", "1a", 0.3316, 0.2924, 0.8483], ["O", "1a", 0.3312, 0.4989, 0.1093], ["O", "1a", 0.3242, 0.8483, 0.2467], ["O", "1a", 0.3469, 0.168, 0.1556], ["O", "1a", 0.7083, 0.6628, 0.6683], ["O", "1a", 0.7283, 0.6058, 0.3442], ["O", "1a", 0.7257, 0.7455, 0.0046], ["O", "1a", 0.7294, 0.3513, 0.5545], ["O", "1a", 0.7383, 0.9995, 0.7567], ["O", "1a", 0.7804, 0.0276, 0.3053], ["O", "1a", 0.792, 0.3239, 0.039]], "relaxed_in": "r²SCAN", "starting_structure": "a calculated one from the Materials Project", "slab": {"atoms": 72, "thickness_A": 16.5, "surface_cell": {"a": 5.02, "b": 10.96, "gamma": 90.5}}}, "values": {"mean_surface_energy_J_per_m2": null, "ionisation_energy_eV": null, "electron_affinity_eV": null}, "ground_state": {"method": "r²SCAN", "program": "dft", "energy_above_hull_meV_per_atom": 35, "magnetic_order": "none"}, "notes_on_the_results": {"notes": ["Those differ slightly, which adds to the error of any difference between the runs, and can by itself fail a check.", "As cut, the slab has an electric field inside, from a polar cut or from charge that passes between its sides, and it wasn't relaxed. Another termination of this face needn't have one. Such a field tilts a slab's levels, and makes its energy depend on its thickness. So its figures are unreliable, and none is given as a value."], "on_the_method": {"known_error": "None applies, since it gives no value."}}, "run_times": {"this_property": ["The learned potential PET-OMat, first guess at the structure, which DFT may not use (24 atoms): 20 s on 4 vCPUs (AMD EPYC).", "The learned potential PET-OMat, screening and relaxations of candidate slabs, 5 runs (at most 128 atoms): from 2.2 min (1 face) to 16 min (12 faces) on 16 vCPUs, summing to 36 min.", "r²SCAN single point, 21 runs: from 13 s (24 atoms, 48 k-points) to 6.7 min (72 atoms, 77 k-points, cell with vacuum) on 16 vCPUs, summing to 47 min.", "r²SCAN single point, 4 runs: from 31 s (24 atoms, 40 k-points) to 2.3 min (72 atoms, 9 k-points, cell with vacuum) on 4 vCPUs (Intel Xeon), summing to 4.2 min.", "r²SCAN single point (24 atoms, 637 k-points): 5 s on one H100 GPU.", "r²SCAN relaxation in a fixed cell, 5 runs (cell with vacuum): from 53 s (48 atoms, 12 k-points, 9 steps) to 5.5 min (72 atoms, 40 k-points, 8 steps) on 16 vCPUs, summing to 10 min.", "HSE06 single point with band energies (24 atoms, 16 k-points, bands at 1 k-point): 23 s on 16 vCPUs (Intel Xeon).", "r²SCAN single point with band energies, 2 runs (24 atoms, bands at 1 k-point): 19 s (16 k-points) and 25 s (24 k-points) on 4 vCPUs (Intel Xeon).", "r²SCAN single point with band energies (96 atoms, 9 k-points, bands at 20 k-points, cell with vacuum): 3.6 min on 16 vCPUs (Intel Xeon).", "HSE06 single point, 2 runs (cell with vacuum): 2.1 min (72 atoms, 4 k-points) and 2.9 min (48 atoms, 12 k-points) on 16 vCPUs (Intel Xeon).", "r²SCAN single point, 2 runs (96 atoms, cell with vacuum): 99 s (9 k-points) and 11 min (49 k-points) on 16 vCPUs (AMD EPYC).", "Together these used 31 vCPU-hours and 5 s of an H100.", "These runs were for 7 cuts of its faces together."]}}